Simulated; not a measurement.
{"formula": "ScZr2Ni9", "space_group": "R-3m", "property": "relaxed structure and formation energy", "method": {"name": "r²SCAN", "program": "dft", "known_error": "On magnetic metals in our tests, it missed measured formation enthalpies by 0.08 eV per atom and volumes by 2% on average. Its competing phases and elements may have used any of our builds. Put on one zero, their energies agreed within 0.13 meV per atom in nine of ten, but about one magnetic run in fifty ended in another state."}, "notes": ["A learned potential took the relaxation's first steps, and DFT finished it. No distortion of lower symmetry was looked for, except any that an order of spins or orbitals brings, so the crystal may be unstable against one.", "The hull is built from a list of measured and predicted phases of these elements, in the same method. Most of those were relaxed by a learned potential and then loosely by DFT, which in a few left the potential's cell as it was.", "In our tests the cohesive energies of 22 transition metals missed by 0.4 eV per atom on average, and a compound carries its elements' errors in proportion.", "The states at the Fermi level are averaged over about 0.1 eV.", "A label such as Ni1 counts that element's sites, in the structure's order.", "The formation energy is relative to hcp Sc (ferromagnetic in r²SCAN, unlike the real metal; the moments lower that metal by about 40 meV per Sc atom), ω-Zr (lower in r²SCAN than its usual form) and ferromagnetic fcc Ni."], "caution": "Some of these results are doubtful; see the notes after them.", "values": {"formation_energy_eV_per_atom": -0.382, "energy_above_hull_meV_per_atom": 52, "cohesive_energy_eV_per_atom": 5.16, "band_gap_eV": 0.0, "states_at_fermi_level_per_eV_per_atom": 0.86, "unenhanced_sommerfeld_coefficient_mJ_per_K2_per_mol_of_atoms": 2.04, "density_g_per_cm3": 8.03, "volume_Å3_per_atom": 13.03, "magnetic_order": "ferromagnetic", "kind_of_order_is_decided_in_this_method": false, "net_moment_μB_per_formula_unit": 0.61, "dimensions_of_bonding": 3, "is_polar": false, "nearest_neighbours_Å": {"Ni–Ni": 2.37, "Zr–Ni": 2.71, "Sc–Ni": 2.77}, "neighbours": {"Sc": "18 Ni (6 at 2.77 and 12 at 3.11 Å) and 2 Zr at 3.24 Å", "Zr": "12 Ni (6 at 2.71, 3 at 2.85 and 3 at 2.98 Å), 3 Zr at 3.09 Å and 1 Sc at 3.24 Å", "Ni1": "6 Ni at 2.40 Å and 6 Zr at 2.85 Å [icosahedron]", "Ni2": "9 Ni (6 at 2.41 and 3 at 2.77 Å) and 3 Sc at 2.77 Å", "Ni3": "7 Ni at 2.37 to 2.42 Å, 3 Zr (2 at 2.71 and 1 at 2.98 Å) and 2 Sc at 3.11 Å [icosahedron]"}, "lowest_mixture_of_other_formulas": [{"formula": "ScZr3Ni12", "space_group": "P-6m2", "share_of_atoms": 0.889, "formation_energy_eV_per_atom": -0.438, "structure_is_from": "our own calculations"}, {"formula": "ScNi3", "space_group": "R-3m", "share_of_atoms": 0.111, "formation_energy_eV_per_atom": -0.401, "structure_is_by_analogy": true}], "energy_above_that_mixture_meV_per_atom": 52}, "structure": {"cell": {"a": 4.791, "c": 23.595}, "sites": [["Sc", "3a", 0, 0, 0], ["Zr", "6c", 0, 0, 0.1373], ["Ni", "3b", 0, 0, 0.5], ["Ni", "6c", 0, 0, 0.3337], ["Ni", "18h", 0.1648, 0.8352, 0.2495]], "relaxed_in": "r²SCAN", "before_relaxation": {"source": "a calculated one from the Alexandria database", "space_group": "R-3m", "cell": {"a": 4.84, "c": 23.837}, "sites": [["Sc", "3a", 0, 0, 0], ["Zr", "6c", 0, 0, 0.1377], ["Ni", "3b", 0, 0, 0.5], ["Ni", "6c", 0, 0, 0.3337], ["Ni", "18h", 0.1649, 0.8351, 0.2493]]}}, "notes_on_the_results": {"notes": ["Another structure of this formula, one from Alexandria in space group P4/mmm, lies 25 meV per atom below the crystal. That structure has a formation energy of −0.407 eV per atom and 12.7 Å³ per atom, and is listed with 12 atoms in its primitive cell. On its own mesh of k-points, that structure's gap is zero in r²SCAN.", "The magnetic order is undecided, since the lowest states are too close to rank with confidence. DFT often gives a metal weak moments that the real one lacks, so this one's may not be real."]}, "run_times": {"relaxation_and_ground_state": ["The learned potential PET-OMat, first guess at the structure, which DFT may not use (12 atoms): 6 s on 4 vCPUs (AMD EPYC).", "r²SCAN single point, 12 runs (12 atoms): from 16 s (64 k-points, spin-polarised) to 57 s (242 k-points, spin-polarised, light settings) on 4 vCPUs (Intel Xeon), summing to 7.0 min.", "r²SCAN single point, 2 runs (12 atoms, spin-polarised): 23 s (242 k-points, light settings) and 34 s (784 k-points) on 16 vCPUs (Intel Xeon).", "r²SCAN relaxation, 2 runs (12 atoms): 26 s (256 k-points, spin-polarised, 5 steps) and 26 s (784 k-points, 4 steps) on 16 vCPUs (Intel Xeon).", "r²SCAN single point with band energies (12 atoms, 784 k-points, bands at 154 k-points, spin-polarised): 48 s on 16 vCPUs (Intel Xeon).", "Together these used 70 vCPU-minutes."]}}